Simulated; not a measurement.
{"formula": "InAsSe3", "space_group": "Cmc2_1", "property": "Bader charges", "method": {"name": "r²SCAN+rVV10, with Bader's analysis of the density", "program": "our DFT code", "known_error": "In our tests on over 100 crystals, our DFT code's and VASP's mean charges of an element differed by 0.01 e in the median, and by about 0.3 e at most, in perchlorates, where our DFT code's match a calculation with all the electrons."}, "notes": ["Sites are numbered by element in the order of the structure's list, and are given only where an element's atoms differ by 0.05 e or more.", "A Bader charge is not an oxidation state: in a salt it's usually smaller, and in an alloy it also counts how the atoms share the space.", "Our own script averages the atoms' charges, and gives any maximum of the density on a bond between two like atoms of a non-metal or metalloid to those atoms."], "caution": "The crystal's structure or ground state is in some doubt; see the notes after the results.", "structure": {"cell": {"a": 3.855, "b": 19.414, "c": 6.598}, "sites": [["In", "4a", 0, 0.162, 0], ["As", "4a", 0, 0.3522, 0.0001], ["Se", "4a", 0, 0.0791, 0.3424], ["Se", "4a", 0, 0.2502, 0.6535], ["Se", "4a", 0, 0.4164, 0.3236]], "relaxed_in": "r²SCAN+rVV10", "starting_structure": "a calculated one from the Alexandria database"}, "values": {"mean_charges_e": {"In": 1.2, "As": 0.62, "Se": -0.61}, "charges_of_unlike_sites_e": {"Se1": -0.46, "Se2": -0.77, "Se3": -0.59}, "mean_basin_volumes_Å3": {"In": 16.8, "As": 17.9, "Se": 29.6}}, "ground_state": {"method": "r²SCAN+rVV10", "program": "our DFT code", "energy_above_hull_meV_per_atom": 4, "magnetic_order": "none"}, "notes_on_the_results": {"notes": ["The remaining notes are on the crystal's structure and ground state.", "The crystal's relaxation moved far from the starting structure.", "At its size, the gap in r²SCAN+rVV10 is typically 20 to 40% too narrow, by our tests, and can be under half the real one."]}, "run_times": {"this_property": ["Our DFT code, r²SCAN+rVV10 single point with Bader charges (10 atoms, 144 k-points): 46 s on 4 vCPUs (AMD EPYC)."]}}